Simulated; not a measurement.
{"formula": "Na2SrMnV2O8", "space_group": "P2_1/c", "property": "Bader charges", "method": {"name": "r²SCAN+U (U = 1.7 eV on Mn and 1 eV on V), with Bader's analysis of the density", "program": "our DFT code", "known_error": "In our tests on over 100 crystals, our DFT code's and VASP's mean charges of an element differed by 0.01 e in the median, and by about 0.3 e at most, in perchlorates, where our DFT code's match a calculation with all the electrons."}, "notes": ["Sites are numbered by element in the order of the structure's list, and are given only where an element's atoms differ by 0.05 e or more.", "A Bader charge is not an oxidation state: in a salt it's usually smaller, and in an alloy it also counts how the atoms share the space.", "Our own script averages the atoms' charges, and gives any maximum of the density on a bond between two like atoms of a non-metal or metalloid to those atoms.", "The remaining notes are on the crystal's structure and ground state.", "In our tests on oxides of divalent Mn or Ni, the gap in r²SCAN with a U was mostly too narrow, by up to 1.8 eV.", "r²SCAN+U can choose the wrong magnetic order, or give one to a crystal that really has none."], "caution": "The crystal's structure or ground state is in some doubt; see the notes after the results.", "values": {"mean_charges_e": {"Na": 0.89, "Sr": 1.67, "Mn": 1.61, "V": 2.24, "O": -1.19}, "charges_of_unlike_sites_e": {"O1": -1.22, "O2": -1.21, "O3": -1.22, "O4": -1.13, "O5": -1.14, "O6": -1.22, "O7": -1.21, "O8": -1.22}, "mean_basin_volumes_Å3": {"Na": 8.5, "Sr": 16.9, "Mn": 9.6, "V": 7.4, "O": 15.7}}, "structure": {"cell": {"a": 13.763, "b": 5.542, "c": 9.631, "beta": 90.06}, "sites": [["Na", "4e", 0.084, 0.0308, 0.3182], ["Na", "4e", 0.415, 0.5282, 0.1489], ["Sr", "4e", 0.2493, 0.567, 0.4582], ["Mn", "2a", 0, 0, 0], ["Mn", "2b", 0.5, 0, 0], ["V", "4e", 0.1363, 0.0215, 0.6467], ["V", "4e", 0.3632, 0.0387, 0.3159], ["O", "4e", 0.0733, 0.0155, 0.8011], ["O", "4e", 0.0852, 0.6853, 0.0352], ["O", "4e", 0.1244, 0.1888, 0.0823], ["O", "4e", 0.246, 0.0223, 0.3639], ["O", "4e", 0.2515, 0.5604, 0.1831], ["O", "4e", 0.3801, 0.0009, 0.1395], ["O", "4e", 0.4091, 0.1849, 0.8626], ["O", "4e", 0.4263, 0.6784, 0.9074]], "relaxed_in": "r²SCAN+U (U = 1.7 eV on Mn and 1 eV on V)", "starting_structure": "a measured one from the Crystallography Open Database"}, "ground_state": {"method": "r²SCAN+U", "program": "our DFT code", "energy_above_hull_meV_per_atom": 0, "magnetic_order": "ferromagnetic", "kind_of_order_is_decided_in_this_method": false}, "notes_on_the_results": {"notes": ["The remaining notes are on the crystal's structure and ground state.", "The magnetic order is undecided, since the lowest states are too close to rank with confidence."]}, "run_times": {"this_property": ["Our DFT code, r²SCAN+U single point with Bader charges (56 atoms, 60 k-points, spin-polarised): 2.0 min on 16 vCPUs (AMD EPYC)."]}}